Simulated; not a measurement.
{"formula": "Ba2GeSb4S10", "space_group": "P4_2/mbc", "property": "point defect", "of": {"defect": "La on Ba's site"}, "method": {"name": "r²SCAN+rVV10 supercell at one k-point, searched from several starting structures in PBEsol, corrected for its size, and set against HSE06's band edges", "program": "VASP 6.6.1, with our DFT code for the band edges and the permittivity, and pydefect 0.10.1 for the correction"}, "notes": ["Charges from +1 to −1 were calculated, in a supercell of 68 atoms whose images lie 11.4 Å apart. There, at one mean-value k-point, away from Γ, VASP relaxed eleven defect structures with PBEsol, and then, with r²SCAN+rVV10, the best at each charge that the defect held. A relaxation stops, often at its first step in the second functional, once it is predicted to gain under 4 meV more in the first or 8 meV in the second, and that gain is counted. One that runs out of steps may have up to 50 meV left. The size correction (after Kumagai and Oba) uses a static permittivity of 18 to 26 by axis.", "Where La has a partly filled d or f shell, its levels are less sure, since r²SCAN misplaces such a shell.", "This La has its usual valence at a charge of +1, so at −1 the last electrons may be trapped on the host's atoms beside it. Only the nearest neighbours are listed, so longer bonds may be left out.", "The remaining notes are on the crystal's structure and ground state.", "The gap in r²SCAN+rVV10 is typically 20 to 30% too narrow, by our tests."], "caution": "Some of these results are doubtful; see the notes after them.", "values": {"host_band_gap_eV": 1.85, "stable_charges": [1, -1], "further_charges_may_be_stable": true, "transition_levels": [{"charges": "+1/-1", "above_valence_band_eV": 1.41, "below_conduction_band_eV": 0.45}], "formation_energy_with_fermi_level_at_valence_band_top_eV": {"+1": -0.67, "-1": 2.15}, "formation_energy_with_fermi_level_in_mid_gap_eV": 0.26, "growth_for_these_energies": {"favours_the_defect": "most", "chemical_potentials_from_elements_at_0_K_eV": {"La": -5.75, "Ba": -5.04}, "in_equilibrium_with": ["elemental Sb", "solid Sb₂S₃ from the Materials Project", "solid La₂GeS₅ from the Materials Project"]}}, "structure": {"cell": {"a": 11.393, "c": 13.569}, "sites": [["Ba", "8g", 0.2334, 0.7334, 0.25], ["Ge", "4b", 0, 0, 0.25], ["Sb", "8h", 0.039, 0.845, 0], ["Sb", "8h", 0.1309, 0.4126, 0], ["S", "8h", 0.2306, 0.7437, 0], ["S", "16i", 0.0192, 0.1531, 0.3492], ["S", "16i", 0.021, 0.3185, 0.1335]], "relaxed_in": "r²SCAN+rVV10", "starting_structure": "a measured one from the Crystallography Open Database"}, "ground_state": {"method": "r²SCAN+rVV10", "program": "our DFT code", "energy_above_hull_meV_per_atom": 0, "magnetic_order": "none"}, "notes_on_the_results": {"notes": ["Aligned by the mean electrostatic potential, HSE06's valence-band top lies 0.27 eV below r²SCAN+rVV10's, and its conduction-band bottom 0.18 eV above r²SCAN+rVV10's, whose gap is 1.41 eV with the supercell's settings. These values leave out spin–orbit coupling, which hardly changes the ground state's gap. Unless it is said below, a deep level stays put while those edges move, so its depth changes by that edge's shift.", "The level (+1/−1) is where those two charges cross, but the charge 0 may be stable between them, since the search for a trapped electron found only one that has at most a quarter of its orbital on any one atom, and whose depth this method can't give. Such a carrier can still be a small polaron that one atom shares with its neighbours. By r²SCAN or r²SCAN+rVV10, with the self-interaction taken out, most that we examined had over two thirds of their orbital on seven atoms. The charge of −1 may not be stable at all, since the state at a charge of 0 may lie lower.", "At a charge of +1, it has 10 S at 3.03 to 3.40 Å, where Ba had 10 S at 3.26 to 3.43 Å. At a charge of −1, it has 9 S at 2.97 to 3.50 Å, where Ba had 10 S at 3.26 to 3.43 Å (of which 1 S is now 3.68 Å away), and lies 0.3 Å off the site.", "These further numbers aren't settled. A state at a charge of 0 isn't counted, since a carrier might trap itself more deeply. If it is counted, then by r²SCAN+rVV10's own states, at +1, 0 and −1, the metastable (+1/0) lies 0.31 eV below the conduction-band bottom. At a charge of 0 the search for a trapped electron found one that is bound by 0.38 eV, but only 21% of it lies on its leading atom. The distortion that traps the electron costs 0.69 eV, so that its light would peak at 0.79 eV.", "With the Fermi level less than 0.67 eV above the valence-band top its energy is below zero, so it would form until it had pushed the Fermi level back."], "on_the_method": {"known_error": "Twenty donors' levels were 0.15 eV from measured ones on average, but the seven deeper than 0.1 eV were 0.4 off and the worst 1.4; formation energies were 0.5 eV off for Schottky and Frenkel pairs, nearly all in halides, and a like calculation of neutral oxygen vacancies was 0.8 eV off."}}, "run_times": {"this_property": ["Our DFT code, r²SCAN single point, 2 runs (68 atoms): 13 s (8 k-points) and 27 s (36 k-points) on 16 vCPUs (AMD EPYC).", "Our DFT code, r²SCAN single point with band energies, 3 runs (68 atoms): from 19 s (8 k-points, bands at 3 k-points) to 44 s (8 k-points, bands at 21 k-points) on 16 vCPUs (AMD EPYC), summing to 94 s.", "Our DFT code, HSE06 single point (68 atoms, 2 k-points): 6.5 min on 32 vCPUs (AMD EPYC).", "Our DFT code, r²SCAN DFPT Γ-point phonons, permittivity and Born charges with their ground state (68 atoms, 3×3×3 k-mesh, further k-points of its own for the field's response): 12 min on 16 vCPUs (AMD EPYC).", "pydefect, finite-size charge corrections, 14 runs: 2 to 4 s each on 4 vCPUs, summing to 36 s.", "Its runs, timed or not, include those on the perfect crystal, and any on an element, but not those behind its hull of competing phases."]}}